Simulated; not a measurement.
{"formula": "Fe8Ge", "space_group": "I4/mmm", "property": "magnetic ground state among collinear orders", "method": {"name": "r²SCAN", "program": "dft", "known_error": "On metals of V to Ni other than oxides and halides in our tests, it told rightly whether a magnet has a net moment or is an antiferromagnet in 82 of 96, made strong magnets' net moments 14% too large on average, and gave moments to 13 of 22 that have no magnetic order. Its competing phases and elements may have used one too. Put on one zero, their energies agreed within 0.13 meV per atom in nine of ten, but about one magnetic run in fifty ended in another state."}, "notes": ["The moments are spins alone, and a site's is that within a sphere whose radius is about 0.4 of its atom's shortest bond.", "A label such as Fe1 counts that element's sites, in the structure's order.", "Moments that are too large can reverse the polarisation's sign, as they do in iron.", "r²SCAN puts the magnetic metals Cr, Fe and Co too low in energy beside many of their compounds, so one that has been made can seem unstable, most of all where that element is among its competing phases.", "In our tests r²SCAN made most magnetic metals' net moments too large, a few by over half. A weak moment can be several times too large, and even a large one may not be real."], "caution": "Some of these results are doubtful; see the notes after them.", "values": {"magnetic_order": "ferromagnetic", "kind_of_order_is_decided_in_this_method": true, "net_moment_μB_per_formula_unit": 21.27, "magnetisation_T": 2.28, "site_moments_μB": {"Fe1": 2.73, "Fe2": 2.82, "Ge": -0.1}, "spin_polarisation_at_fermi_level_percent": -51, "list_of_orders": [{"order": "parallel spins", "energy_meV_per_magnetic_atom": 0}, {"order": "spins opposed in none of the Fe1–Fe1 pairs at 2.45 Å, none of the Fe1–Fe2 pairs at 2.48 Å, half at 2.64 Å and half of the Fe1–Fe1 pairs at 2.66 Å", "energy_meV_per_magnetic_atom": 93}, {"order": "spins opposed in all of the Fe1–Fe1 pairs at 2.45 Å, half of the Fe1–Fe2 pairs at 2.48 Å, half at 2.64 Å and all of the Fe1–Fe1 pairs at 2.66 Å", "energy_meV_per_magnetic_atom": 229}]}, "structure": {"cell": {"a": 7.402, "c": 3.977}, "sites": [["Fe", "8h", 0.3347, 0.3347, 0], ["Fe", "8i", 0.3325, 0, 0], ["Ge", "2a", 0, 0, 0]], "relaxed_in": "r²SCAN", "starting_structure": "a calculated one from the Alexandria database"}, "ground_state": {"method": "r²SCAN", "program": "dft", "energy_above_hull_meV_per_atom": 87}, "notes_on_the_results": {"notes": ["By their coarse meshes of k-points, the list's energies can be several meV off.", "The polarisation is averaged over about 0.1 eV, and is negative since it favours the minority spin.", "This is the lowest state found from 11 collinear starts. The list's distances and energies, per Fe, are from rougher runs with fewer k-points, on the structure relaxed from parallel spins. With the two compared states relaxed and with the full k-points, the best other state lies 87 meV per Fe higher. The best other state turns over less often than the simplest orders do, as with two layers up and two down, or unevenly, as with one spin in four. Against parallel spins, the lowest of the simplest lies at +229 meV per Fe in the rougher runs. The list leaves out further states, from +233 up."]}}